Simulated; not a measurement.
{"formula": "Rb3NaAu2Sb2", "space_group": "Pm", "property": "orbital make-up of the electronic states", "method": {"name": "r²SCAN+rVV10, with Löwdin's projections of the states", "program": "our DFT code", "known_error": "In our tests on 61 crystals, our DFT code and VASP agreed within 0.05 eV on a centre and 1 point on a share nine times in ten, but another choice of orbitals often changes a share by 10 to 60% of itself, and typically moves a centre by 0.1 eV, or by 0.3 for an early metal's d and 0.7 for a metal's p."}, "notes": ["Our DFT code projects the states on free atoms' orbitals, made orthogonal by Löwdin's method, and our own script averages over energy, so counts and shares are approximate.", "A shell's centre is the mean energy of the middle 80% of its filled states, over all its element's atoms, and its marks are the means around their 10% and 90% points. Its count includes its share of the bonds, so a formally empty shell has one too.", "Energies are from the valence-band top, and states are counted down to −12 eV, or −17 for Rb 4p, Sb 5s and Sb 5p. A shell may have gaps between its marks, so its centre is a mean and needn't be a level. Weight in a distant band can pull a mark far out, and the centre too.", "The shares of the highest filled and the lowest empty state are means over any states that are degenerate with them. Those within 0.3 eV can differ, since a flatter band nearby can outweigh that state.", "These states are calculated without spin–orbit coupling, which would split Au 5d, Rb 4p and Sb 5p.", "The remaining notes are on the crystal's structure and ground state.", "Without spin–orbit coupling, a narrow gap in r²SCAN+rVV10 of a compound of Sb, Te, Hg or Tl can be too wide as well as too narrow."], "caution": "Some of these results are doubtful; see the notes after them.", "values": {"filled_shells": {"Rb 4p": {"electrons_per_atom": 6.0, "centre_eV": -11.93, "lower_mark_eV": -12.2, "upper_mark_eV": -11.6}, "Au 5d": {"electrons_per_atom": 9.8, "centre_eV": -3.67, "lower_mark_eV": -4.4, "upper_mark_eV": -2.8}, "Sb 5s": {"electrons_per_atom": 1.7, "centre_eV": -8.41, "lower_mark_eV": -9.3, "upper_mark_eV": -4.5}, "Sb 5p": {"electrons_per_atom": 4.3, "centre_eV": -1.36, "lower_mark_eV": -4.2, "upper_mark_eV": -0.2}}, "shares_within_0.3_eV_of_the_valence_band_top_percent": {"Sb 5p": 78, "Au 5d": 10, "the rest": 12}, "shares_within_0.3_eV_of_the_conduction_band_bottom_percent": {"Sb 5p": 10, "Au 5d": 2, "Sb 5s": 2, "the rest": 86}, "shares_of_the_highest_filled_state_percent": {"Sb 5p": 79, "Au 5d": 10, "the rest": 10}, "shares_of_the_lowest_empty_state_percent": {"Sb 5p": 9, "Sb 5s": 2, "Au 5d": 2, "the rest": 88}}, "structure": {"cell": {"a": 6.261, "b": 6.495, "c": 6.967, "beta": 107.13}, "sites": [["Rb", "1a", 0, 0, 0], ["Rb", "1a", 0.3713, 0, 0.6853], ["Rb", "1b", 0.0696, 0.5, 0.3126], ["Na", "1b", 0.7129, 0.5, 0.6291], ["Au", "2c", 0.5314, 0.2508, 0.1733], ["Sb", "1a", 0.7909, 0, 0.4424], ["Sb", "1b", 0.3089, 0.5, 0.8789]], "relaxed_in": "r²SCAN+rVV10", "starting_structure": "a calculated one from the Open Quantum Materials Database"}, "ground_state": {"method": "r²SCAN+rVV10", "program": "our DFT code", "energy_above_hull_meV_per_atom": 27, "magnetic_order": "none"}, "notes_on_the_results": {"notes": ["The highest energy at which Rb 4p holds most of the states is −11.56 eV, and the next band begins 2.10 eV above that.", "The rest of the states lies in shells that aren't named, such as most elements' outer s, or in no orbital, as between the atoms. At the conduction-band bottom it is so large that the named shells are a poor description. Most metals' empty p shells aren't projected on, so their neighbours' counts and shares take in part of that weight."]}, "run_times": {"this_property": ["Our DFT code, r²SCAN+rVV10 single point with density of states (8 atoms, 80 k-points, 810-point k-mesh for the density of states): 83 s on 16 vCPUs (Intel Xeon)."]}}